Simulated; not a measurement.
{"formula": "Nb3WMo8", "space_group": "Immm", "property": "electric field gradients and quadrupole couplings", "method": {"name": "r²SCAN", "program": "dft", "known_error": "In our tests on 74 crystals, 83 quadrupole couplings of various elements lay typically 10% from the measured ones, and within 25% four times in five, though small ones can be far off."}, "notes": ["Spin–orbit coupling is left out, which can move the gradients at and beside W. In our tests it moved some heavy elements' by next to nothing, and Bi's in Bi₂Se₃ by over half."], "caution": "Some of these results are doubtful; see the notes after them.", "values": {"sites": null}, "structure": {"cell": {"a": 4.501, "b": 9.017, "c": 9.57}, "sites": [["Nb", "2a", 0, 0, 0], ["Nb", "4h", 0, 0.2491, 0.5], ["W", "2d", 0.5, 0, 0.5], ["Mo", "4i", 0, 0, 0.332], ["Mo", "4j", 0.5, 0, 0.1708], ["Mo", "8l", 0, 0.252, 0.1694]], "relaxed_in": "r²SCAN", "starting_structure": "a calculated one from the Alexandria database"}, "ground_state": {"method": "r²SCAN", "program": "dft", "energy_above_hull_meV_per_atom": 0, "magnetic_order": "none"}, "notes_on_the_results": {"notes": ["The gradients are for atoms at rest. Vzz is the tensor's principal value of largest size, in 10²¹ V/m², and η its asymmetry. C_Q is the size of eQVzz/h, for ⁹³Nb, which has spin 9/2 and Q = −320 mb (Stone, IAEA, INDC(NDS)-0833, 2021). A site's number counts its element's sites in the structure's order. None is given as a value, since a gradient at Nb didn't settle.", "At Nb1, Vzz = +1.21 along c and η = 0.29, so ⁹³Nb has C_Q = 9.35 MHz and its highest NQR line at 1.55 MHz. A coarser mesh of k-points changes it by 17%.", "The gradient at Nb2 didn't settle, since its Vzz of about −0.20 changes by 0.17 on a coarser mesh of k-points.", "By Löwdin's projections, Nb1's d orbitals hold 4.25 electrons, and dxy + dx²−y² − (dxz + dyz)/2 − dz² is +0.02, with z along the axis of Vzz. These counts move charge from anions to cations, so they compare only between sites with like neighbours, and to about 0.03 electron. A positive imbalance makes Vzz more positive, but uneven p orbitals, which aren't counted, often outweigh it.", "Vzz at other sites: W +1.52, Mo1 +1.72, Mo2 −0.09, Mo3 −1.32. Vzz at W and Mo2 is unsure, since it changes much with the k-points.", "At another element's site that isn't called unsure, a coarser mesh of k-points may change the gradient by up to a quarter, or by 0.04 × 10²¹ V/m² where it is small."]}, "run_times": {"this_property": ["r²SCAN single point with electric field gradients, 2 runs (12 atoms): 10 s (540 k-points) and 16 s (1,029 k-points) on 16 vCPUs (AMD EPYC).", "r²SCAN single point (12 atoms, 540 k-points): 14 s on 16 vCPUs (AMD EPYC).", "Together these used 11 vCPU-minutes."]}}